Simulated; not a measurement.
{"formula": "Sr2SiO4", "space_group": "Fddd", "property": "band gap", "method": {"name": "HSE06, without phonons or spin–orbit coupling, but for the values that name the coupling", "program": "dft"}, "notes": ["HSE06's band edges were sought on its k-mesh, at points where the ground state's bands lie at or near their edges, and where its own levels pointed to a narrower gap. So a place that symmetry doesn't fix is usually taken from those bands, and is only rough.", "Coordinates of k are in the reciprocal axes of the conventional cell."], "caution": "The crystal's structure or ground state is in some doubt; see the notes after the results.", "structure": {"origin_choice": 2, "cell": {"a": 6.404, "b": 10.188, "c": 12.957}, "sites": [["Sr", "16f", 0.125, 0.4396, 0.125], ["Si", "8a", 0.125, 0.125, 0.125], ["O", "32h", 0.026, 0.2762, 0.4422]], "relaxed_in": "r²SCAN", "starting_structure": "a calculated one from the Open Quantum Materials Database"}, "values": {"band_gap_eV": 5.67, "gap_type": "indirect", "valence_top_at": "near k = (0.59, 0, 0)", "conduction_bottom_at": "Γ", "least_direct_gap_eV": 5.93, "least_direct_gap_at": "Γ", "band_gap_with_spin_orbit_eV": 5.67}, "ground_state": {"method": "r²SCAN", "program": "dft", "energy_above_hull_meV_per_atom": 53, "band_gap_eV": 4.65, "magnetic_order": "none"}, "notes_on_the_results": {"notes": ["Spin–orbit coupling doesn't change the gap in r²SCAN on this structure, and so is taken not to change HSE06's.", "The remaining notes are on the crystal's structure and ground state.", "The crystal lies 53 meV per atom above another structure of this formula, one from the Materials Project in space group P2_1/c."], "on_the_method": {"known_error": "In our tests on crystals other than halides to which it gave 4 to 6 eV, HSE06 missed 14 measured band gaps by 0.4 eV on average, nearly always too narrow, and 28 edges of absorption by as much, either way."}}, "run_times": {"this_property": ["HSE06 single point with band energies (14 atoms, 3×3×3 k-mesh, bands at 5 k-points): 17 s on 16 vCPUs (AMD EPYC).", "r²SCAN+SOC single point with band energies (14 atoms, 45 k-points, with a search for the band edges over many further k-points): 15 s on 16 vCPUs (AMD EPYC).", "Together these used 8.5 vCPU-minutes.", "Of these, the runs added for a study of the band edges with spin–orbit coupling (methods run: r²SCAN+SOC) used 4.0 vCPU-minutes.", "A calculation may also rest on runs that weren't added for it."]}}